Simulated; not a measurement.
{"formula": "Cr2Rh5Ge", "space_group": "Pbam", "property": "plasma frequency and Fermi velocity", "method": {"name": "r²SCAN", "program": "The DFT code and BoltzTraP2 26.3.1", "known_error": "In our tests on 28 metals, its plasma frequencies missed the measured ones by 13% in the median and were mostly too high, most of all in the magnets Fe and FeSn, at 1.7 and 2.6 times the measured."}, "notes": ["BoltzTraP2 interpolated the bands from 1125 irreducible k-points. The sums over the Fermi surface are at 300 K, without spin–orbit coupling. The plasma frequency is Drude's, unscreened. All electrons are taken to have one mean free path λ, which isn't calculated. Correlations that make electrons heavier are left out.", "These are the figures of the magnetic order that is given, and can change much with that order.", "The remaining notes are on the crystal's structure and ground state.", "r²SCAN puts the magnetic metals Cr, Fe and Co too low in energy beside many of their compounds, so one that has been made can seem unstable, most of all where that element is among its competing phases.", "r²SCAN can give a metal moments that are too large, or that the real one lacks, and can choose the wrong order."], "structure": {"cell": {"a": 5.313, "b": 10.53, "c": 3.901}, "sites": [["Cr", "4g", 0.1913, 0.1393, 0], ["Rh", "2b", 0, 0, 0.5], ["Rh", "4g", 0.1988, 0.3882, 0], ["Rh", "4h", 0.0548, 0.7455, 0.5], ["Ge", "2d", 0, 0.5, 0.5]], "relaxed_in": "r²SCAN", "starting_structure": "a guess, made by putting other elements into another crystal's structure, and relaxing or resizing it with learned potentials"}, "values": {"plasma_frequency_eV": 3.1, "rms_fermi_velocity_1e5_m_per_s": 2.49, "resistivity_times_mean_free_path_1e-16_ohm_m2": 14.2, "lowest_plasma_frequency_eV": 2.33, "highest_plasma_frequency_eV": 3.9, "resistivity_times_mean_free_path_along_best_axis_1e-16_ohm_m2": 9.6, "resistivity_times_mean_free_path_along_worst_axis_1e-16_ohm_m2": 24.0, "spin_polarisation_of_current_percent": 4}, "ground_state": {"method": "r²SCAN", "program": "dft", "energy_above_hull_meV_per_atom": 7, "magnetic_order": "ferromagnetic"}, "notes_on_the_results": {"notes": ["The plasma frequency is 3.90 eV along a, 2.85 along c and 2.33 along b, with a root mean square of 3.10.", "The resistivity times λ is 9.60 × 10⁻¹⁶ Ω m² along a, 15.2 along c and 24.0 along b, with a harmonic mean of 14.2.", "The mean plasma frequency is 2.24 eV for the majority spin and 2.14 eV for the minority spin, which add in squares. In these sums the two spins have 0.61 and 0.20 states per eV and atom, with root-mean-square velocities of 2.08 and 3.46 × 10⁵ m/s. With one relaxation time, the current's spin polarisation is 4%, in favour of the majority spin."]}, "run_times": {"this_property": ["r²SCAN single point with band energies, 14 runs (16 atoms, 420 k-points, spin-polarised): from 25 s (bands at 80 k-points) to 2.0 min (bands at 160 k-points) on 16 vCPUs, summing to 15 min.", "BoltzTraP2, band interpolation and Boltzmann transport, 4 runs (16 atoms): from 6 s (23 bands, 80 irreducible k-points) to 12 s (24 bands, 1,125 irreducible k-points) on 4 vCPUs (AMD EPYC), summing to 31 s.", "Together these used 4.0 vCPU-hours."]}}